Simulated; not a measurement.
{"material": "amorphous In₇₆Ga₁₂Sn₁₂ oxide", "family": "amorphous oxide semiconductors", "design": {"base": "In", "second": "Sn", "second_percent": 12, "third": "Ga", "third_percent": 12, "fourth": null, "fourth_percent": 0}, "nominal_atomic_percent": {"Ga": 4.69, "In": 29.69, "O": 60.94, "Sn": 4.69}, "method": "One cell of this glass, which learned potentials quenched from the melt and DFT then relaxed. One cell's values scatter about the glass's. Springs kept the hot anions from pairing. So fast a quench leaves more disorder than a real glass has, and the composition may really crystallise or unmix. VASP then calculated the cells in r²SCAN+rVV10 at one k-point, without spin. A cell counts as relaxed if no force is over 0.15 eV/Å. A learned potential proposes how the ions follow a strain or a field, and directions in which it slides are pinned. That can leave one cell's modulus a fifth too high. The moduli are Voigt's averages, an upper bound. Neighbours are counted within 1.32 times the cation's usual distance to its three nearest anions, and their means are over the cations. The mean bond length averages each kind of bond's median. The formation energy is from the elements' crystals and molecules, whose runs had their own cutoff and k-meshes, with no correction. The electrons' responses are plain r²SCAN's. ε∞ is from our DFT code, by perturbation theory on a 3×3×3 mesh, with the cells as VASP had relaxed them. The ions' part of κ is VASP's, with Born charges from a finite field at one k-point. The spectrum is VASP's, of independent electrons on a 3×3×3 mesh, with the empty bands raised by HSE06's shift. Tauc's line is fitted where α is 30,000 to 200,000 per cm, and no gap is given where it ends well below the cells' lowest transitions. The index is at 633 nm, from our DFT code's ε∞, with that spectrum's dispersion.", "check_against_measurements": {"summary": "Against measurements on dense films and bulk glasses of oxides and oxynitrides, this method's mean error, and its root-mean-square error in a change, were: density 1% low and 5% (45 cases); Young's modulus 18% low and 21% (29 cases); index 1% high and 3% (34 cases); dielectric constant κ 3% low and 37% (76 cases); Tauc gap 13% low and 23% (31 cases, and 1 with no value). Over amorphous materials of all sorts, they were 1% high and 2% for 50 bond lengths, and 1% high and 13% for 53 coordination numbers. No formation energy or thermal conductivity was compared. Those cases had ε∞ from VASP's finite field at one k-point, so the index and κ with our DFT code's ε∞ haven't been compared with measurements.", "properties": {"density": {"bar": "met", "least_change_taken_as_resolved": "12%"}, "Young's modulus": {"bar": "missed, with an error in a change of 21% (23% among films), against a bar of 11% and 64% for predicting no change", "least_change_taken_as_resolved": "26%"}, "refractive index": {"bar": "missed, with an error in a change of 4.1% among films, against a bar of 3.5% and 19% for predicting no change", "least_change_taken_as_resolved": "7%"}, "dielectric constant κ": {"bar": "missed, with an error in a change of 37% (45% among films), against a bar of 15% and 90% for predicting no change", "least_change_taken_as_resolved": "57%"}, "mean bond length": {"bar": "missed, with an error in a change of 2.7% among films, against a bar of 2% and 22% for predicting no change", "least_change_taken_as_resolved": "4%"}, "mean coordination number": {"bar": "missed, with an error in a change of 13% (15% among films), against a bar of 10% and 69% for predicting no change", "least_change_taken_as_resolved": "17%"}}}, "atoms_in_the_cell": {"Ga": 5, "In": 29, "O": 61, "Sn": 5}, "density_g_per_cm3": 6.743, "youngs_modulus_gpa": 105.085, "mean_coordination": 5.513, "mean_bond_length_angstrom": 2.112, "formation_energy_ev_per_atom": -1.804, "static_dielectric_constant": 17.992, "refractive_index": 2.175, "bulk_modulus_gpa": 116.393, "shear_modulus_gpa": 38.934, "electronic_dielectric_constant": 4.444, "hse06_gap_between_levels_at_gamma_ev": 2.273, "failures": [], "structure_from_the_learned_potential": {"cubic_cell_side_angstrom": 10.928, "positions_angstrom": {"Ga": [[0.458, 4.381, 7.231], [4.52, 9.88, 7.49], [7.033, 0.166, 4.291], [1.704, 10.192, 3.196], [6.067, 2.752, 6.283]], "In": [[1.469, 9.637, 6.282], [7.971, 4.709, 8.297], [7.212, 7.928, 6.017], [10.67, 10.467, 8.951], [3.36, 6.513, 0.95], [2.801, 9.616, 10.605], [8.439, 10.476, 1.156], [8.918, 2.346, 3.153], [9.297, 5.697, 4.995], [3.454, 4.444, 5.972], [0.685, 4.295, 10.223], [5.299, 1.153, 10.474], [9.322, 1.856, 6.767], [1.077, 5.54, 3.65], [6.334, 4.43, 0.684], [8.854, 2.192, 10.205], [4.117, 1.143, 4.732], [1.1, 2.426, 4.451], [7.979, 7.705, 10.666], [3.242, 3.369, 1.482], [7.657, 7.746, 2.793], [5.341, 7.06, 8.57], [9.312, 4.971, 1.846], [9.546, 9.901, 5.378], [0.36, 7.721, 1.253], [2.486, 1.603, 7.93], [0.504, 1.201, 1.232], [2.176, 7.293, 8.36], [5.84, 5.013, 3.7]], "O": [[8.661, 0.981, 4.993], [6.858, 6.323, 7.35], [10.076, 4.039, 3.85], [4.248, 8.271, 0.652], [5.307, 5.473, 9.996], [2.151, 3.808, 3.213], [1.243, 10.012, 1.413], [9.342, 8.516, 1.272], [4.657, 5.128, 1.94], [5.562, 0.071, 8.491], [2.786, 2.4, 5.898], [6.568, 8.528, 9.392], [7.814, 9.785, 6.814], [10.097, 6.589, 3.24], [9.664, 5.276, 6.953], [7.746, 3.261, 6.758], [1.756, 7.77, 10.532], [8.874, 0.842, 8.492], [4.917, 3.708, 7.368], [9.597, 2.938, 1.122], [10.099, 3.452, 8.978], [2.511, 7.887, 6.102], [1.424, 5.113, 5.699], [10.004, 0.398, 10.892], [3.901, 2.223, 9.375], [7.392, 6.359, 4.446], [3.634, 5.887, 7.915], [0.114, 2.785, 6.284], [9.433, 7.738, 6.109], [7.717, 0.788, 2.585], [5.481, 7.904, 3.347], [0.495, 9.555, 4.428], [10.777, 1.284, 3.177], [3.263, 9.231, 3.477], [8.854, 6.301, 9.4], [10.809, 0.006, 6.812], [4.13, 10.85, 0.752], [7.296, 0.455, 10.5], [7.289, 3.541, 9.933], [6.848, 9.099, 1.348], [5.364, 10.852, 3.502], [1.611, 2.624, 0.381], [1.741, 0.068, 9.245], [2.43, 0.945, 3.542], [9.165, 9.009, 9.225], [0.555, 8.588, 7.963], [7.453, 4.007, 2.628], [10.892, 5.654, 0.718], [5.153, 3.319, 4.722], [5.211, 8.608, 6.285], [1.947, 3.646, 8.307], [5.11, 2.711, 0.912], [3.197, 10.837, 6.619], [7.618, 6.229, 1.206], [7.855, 9.3, 4.244], [3.764, 8.688, 8.729], [0.611, 5.905, 8.508], [2.77, 4.853, 10.732], [4.282, 5.931, 4.81], [5.964, 0.974, 5.764], [1.953, 6.957, 2.452]], "Sn": [[9.962, 7.205, 8.014], [4.003, 7.878, 4.773], [3.922, 4.218, 9.107], [7.449, 10.251, 8.702], [4.941, 9.479, 2.096]]}}, "structure_relaxed_by_dft": {"cubic_cell_side_angstrom": 10.892, "positions_angstrom": {"Ga": [[0.352, 4.295, 7.353], [4.527, 9.939, 7.37], [6.977, 0.152, 4.265], [1.698, 10.181, 3.174], [6.014, 2.668, 6.251]], "In": [[1.459, 9.574, 6.247], [7.643, 4.745, 8.233], [7.161, 7.913, 5.978], [10.64, 10.417, 8.912], [3.371, 6.5, 1.005], [2.818, 9.611, 10.508], [8.442, 10.437, 1.147], [8.871, 2.325, 3.142], [9.261, 5.618, 5.043], [3.334, 4.493, 6.078], [0.756, 4.306, 10.286], [5.305, 1.155, 10.409], [9.28, 1.835, 6.723], [1.11, 5.643, 3.738], [6.376, 4.403, 0.696], [8.911, 2.199, 10.146], [4.082, 1.173, 4.64], [1.051, 2.486, 4.417], [7.947, 7.673, 10.656], [3.281, 3.355, 1.561], [7.678, 7.684, 2.803], [5.258, 7.13, 8.605], [9.333, 4.957, 1.88], [9.505, 9.848, 5.363], [0.402, 7.763, 1.231], [2.418, 1.629, 7.84], [0.538, 1.203, 1.237], [2.131, 7.262, 8.333], [5.815, 4.969, 3.73]], "O": [[8.593, 0.969, 4.971], [6.691, 6.368, 7.296], [10.046, 3.965, 3.904], [4.276, 8.224, 0.585], [5.43, 5.417, 9.895], [2.106, 3.885, 3.209], [1.253, 9.96, 1.379], [9.339, 8.483, 1.299], [4.679, 5.107, 1.945], [5.569, 0.095, 8.449], [2.789, 2.443, 5.82], [6.537, 8.529, 9.398], [7.801, 9.737, 6.811], [10.036, 6.55, 3.295], [9.516, 5.19, 7.019], [7.686, 3.216, 6.749], [1.772, 7.764, 10.478], [8.859, 0.842, 8.462], [4.972, 3.77, 7.323], [9.62, 2.952, 1.109], [10.33, 3.322, 8.977], [2.47, 7.809, 6.038], [1.294, 5.126, 5.76], [10.011, 0.398, 10.854], [3.915, 2.191, 9.266], [7.359, 6.303, 4.456], [3.625, 5.903, 7.939], [0.164, 2.702, 6.331], [9.387, 7.669, 6.105], [7.683, 0.774, 2.556], [5.452, 7.829, 3.302], [0.479, 9.501, 4.386], [10.718, 1.251, 3.172], [3.266, 9.232, 3.455], [8.705, 6.239, 9.357], [10.764, 10.871, 6.774], [4.137, 10.809, 0.717], [7.294, 0.449, 10.474], [7.314, 3.488, 9.892], [6.856, 9.044, 1.353], [5.331, 10.848, 3.42], [1.676, 2.63, 0.437], [1.728, 0.103, 9.189], [2.405, 1.012, 3.423], [9.139, 8.955, 9.236], [0.518, 8.535, 7.921], [7.454, 3.983, 2.634], [10.887, 5.694, 0.746], [5.197, 3.204, 4.635], [5.175, 8.644, 6.173], [2.06, 3.704, 8.199], [5.11, 2.718, 0.864], [3.14, 10.838, 6.529], [7.627, 6.187, 1.221], [7.811, 9.253, 4.232], [3.72, 8.735, 8.625], [0.563, 5.878, 8.552], [2.831, 4.857, 10.711], [4.19, 5.862, 4.785], [5.873, 0.871, 5.772], [1.968, 7.006, 2.481]], "Sn": [[9.88, 7.137, 8.019], [3.973, 7.833, 4.719], [3.965, 4.191, 9.091], [7.438, 10.222, 8.693], [4.946, 9.433, 2.05]]}}, "run_times": ["r²SCAN response to a field in our DFT code, 4 runs (97 to 100 atoms): 27 to 30 s each on one H100."]}